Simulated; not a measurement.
{"formula": "FeTi3S6", "space_group": "P-31c", "property": "a calculation that gave no result", "of": {"calculation": "a fit to the energies of spin orders", "settings": {"transition": "Néel"}}, "method": {"name": "a fit to the energies of spin orders, for the crystal as relaxed in r²SCAN", "program": "The DFT code for the ground state"}, "notes": ["The remaining notes are on the crystal's structure and ground state.", "A real form can lie above another if it is made at high pressure or temperature. DFT can also misrank two forms, as r²SCAN puts rutile above anatase, and hcp Co above bcc.", "r²SCAN's large moments can open a gap in a chalcogenide or pnictide of Fe, Co or Ni that is really a metal, as FeSe is, though a real gap may also be over twice as wide.", "r²SCAN can choose the wrong magnetic order, or give one to a crystal that really has none."], "caution": "The crystal's structure or ground state is in some doubt; see the notes after the results.", "structure": {"cell": {"a": 6.031, "c": 11.448}, "sites": [["Fe", "2b", 0, 0, 0], ["Ti", "2c", "1/3", "2/3", 0.25], ["Ti", "4f", "1/3", "2/3", 0.4981], ["S", "12i", 0.0052, 0.338, 0.1235]], "relaxed_in": "r²SCAN", "starting_structure": "a calculated one from the Materials Project"}, "ground_state": {"method": "r²SCAN", "program": "dft", "energy_above_hull_meV_per_atom": 54, "magnetic_order": "antiferromagnetic"}, "notes_on_the_results": {"notes": ["The calculation in r²SCAN gave no ordering temperature. The couplings were to be fitted to the energies of collinear orders. 13 runs were made, in cells of up to 40 atoms, of which 12 are left out, for moments that changed their sizes or directions. The k-meshes have 75 points. That leaves too few to fix the couplings, so there are no values. Spins that turn over or change size with their order don't follow a Heisenberg model.", "The remaining notes are on the crystal's structure and ground state.", "The crystal lies 54 meV per atom above another structure of this formula, one from the Materials Project in space group R-3."]}, "run_times": {"this_calculation": ["r²SCAN single point, 10 runs (spin-polarised): from 15 s (20 atoms, 75 k-points) to 17 min (40 atoms, 30 k-points) on 16 vCPUs (AMD EPYC), summing to 61 min.", "r²SCAN single point, 3 runs (20 atoms, 75 k-points, spin-polarised): 43 to 65 s each on 4 vCPUs (AMD EPYC), summing to 2.6 min.", "Together these used 16 vCPU-hours."]}}